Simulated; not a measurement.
{"formula": "BaIrSi2", "space_group": "R-3m", "property": "plasma frequency and Fermi velocity", "method": {"name": "r²SCAN", "program": "The DFT code and BoltzTraP2 26.3.1", "known_error": "In our tests on 28 metals, its plasma frequencies missed the measured ones by 13% in the median and were mostly too high, most of all in the magnets Fe and FeSn, at 1.7 and 2.6 times the measured."}, "notes": ["BoltzTraP2 interpolated the bands from 663 irreducible k-points. The sums over the Fermi surface are at 300 K, without spin–orbit coupling. The plasma frequency is Drude's, unscreened. All electrons are taken to have one mean free path λ, which isn't calculated. Correlations that make electrons heavier are left out."], "structure": {"cell": {"a": 4.1, "c": 17.939}, "sites": [["Ba", "3a", 0, 0, 0], ["Ir", "3b", 0, 0, 0.5], ["Si", "6c", 0, 0, 0.2022]], "relaxed_in": "r²SCAN", "starting_structure": "a calculated one from the Alexandria database"}, "values": {"plasma_frequency_eV": 4.39, "rms_fermi_velocity_1e5_m_per_s": 4.99, "resistivity_times_mean_free_path_1e-16_ohm_m2": 13.9, "lowest_plasma_frequency_eV": 3.12, "highest_plasma_frequency_eV": 4.9, "resistivity_times_mean_free_path_along_best_axis_1e-16_ohm_m2": 11.6, "resistivity_times_mean_free_path_along_worst_axis_1e-16_ohm_m2": 22.6}, "ground_state": {"method": "r²SCAN", "program": "dft", "energy_above_hull_meV_per_atom": 71, "magnetic_order": "none"}, "notes_on_the_results": {"notes": ["The plasma frequency is 4.90 eV in the ab plane and 3.12 along c, with a root mean square of 4.39. On their own k-mesh, these sums have 0.64 states per eV and atom at the Fermi level.", "The resistivity times λ is 11.6 × 10⁻¹⁶ Ω m² in the ab plane and 22.6 along c, with a harmonic mean of 13.9.", "The remaining notes are on the crystal's structure and ground state.", "Another structure of this formula, one from OQMD in space group C222_1, lies 45 meV per atom below the crystal."]}, "run_times": {"this_property": ["r²SCAN single point with band energies, 4 runs (4 atoms, 500 k-points): from 7 s (bands at 98 k-points) to 12 s (bands at 320 k-points) on 4 vCPUs (Intel Xeon), summing to 37 s.", "r²SCAN single point with band energies (4 atoms, 500 k-points, bands at 663 k-points): 9 s on 16 vCPUs (Intel Xeon).", "BoltzTraP2, band interpolation and Boltzmann transport, 3 runs (4 atoms, 4 bands): from 4 s (98 irreducible k-points) to 6 s (663 irreducible k-points) on 4 vCPUs (AMD EPYC), summing to 15 s.", "Together these used 5.9 vCPU-minutes."]}}